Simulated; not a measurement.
{"formula": "Ni2SbSe3", "space_group": "R-3m", "property": "band gap", "method": {"name": "HSE06, without phonons or spin–orbit coupling, but for the values that name the coupling", "program": "dft", "known_error": "In our tests HSE06 closed several narrow gaps, of up to 0.3 eV, and an optical one of 0.75 eV. A zero can also be false where the real crystal has a lower symmetry."}, "notes": ["The calculation keeps the crystal's symmetry, so it could miss a gap that needs orbitals or charges to order, or atoms to pair."], "values": {"band_gap_eV": 0.0, "band_gap_with_spin_orbit_eV": 0.0}, "structure": {"cell": {"a": 6.958, "c": 16.687}, "sites": [["Ni", "3a", 0, 0, 0], ["Ni", "9e", 0.5, 0, 0], ["Sb", "6c", 0, 0, 0.2343], ["Se", "18h", 0.1655, 0.8345, 0.5918]], "relaxed_in": "r²SCAN+rVV10", "starting_structure": "a calculated one from the Alexandria database"}, "ground_state": {"method": "r²SCAN+rVV10", "program": "dft", "energy_above_hull_meV_per_atom": 102, "band_gap_eV": 0.0, "band_gap_with_spin_orbit_eV": 0.0, "magnetic_order": "none"}, "notes_on_the_results": {"notes": ["When HSE06 is made self-consistent with spin–orbit coupling, there is still no gap."]}, "run_times": {"this_property": ["HSE06 single point with band energies (12 atoms, 4×4×4 k-mesh, bands at 5 k-points): 34 s on 16 vCPUs (AMD EPYC).", "HSE06 single point (12 atoms, 4×4×4 k-mesh): 39 s on 16 vCPUs (Intel Xeon).", "r²SCAN+SOC single point with band energies (12 atoms, 5×5×5 k-mesh, with a search for the band edges over many further k-points): 48 s on 16 vCPUs (Intel Xeon).", "HSE06+SOC single point with band energies (12 atoms, 4×4×4 k-mesh, bands at 3 k-points): 8.4 min on 32 vCPUs (Intel Xeon).", "r²SCAN single point, 2 runs (12 atoms): 14 s (50 k-points) and 22 s (7×7×7 k-mesh) on 4 vCPUs.", "r²SCAN single point with band energies (12 atoms, 6×6×6 k-mesh, bands at 111 k-points): 13 s on 16 vCPUs (Intel Xeon).", "Together these used 5.1 vCPU-hours."]}}